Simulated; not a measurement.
{"formula": "Ni6InAs", "space_group": "P4/mmm", "property": "magnetic ground state among collinear orders", "method": {"name": "r²SCAN", "program": "dft", "known_error": "On metals of V to Ni other than oxides and halides in our tests, it told rightly whether a magnet has a net moment or is an antiferromagnet in 82 of 96, made strong magnets' net moments 14% too large on average, and gave moments to 13 of 22 that have no magnetic order. Its competing phases and elements may have used any of our builds. Put on one zero, their energies agreed within 0.13 meV per atom in nine of ten, but about one magnetic run in fifty ended in another state."}, "notes": ["The moments are spins alone, and a site's is that within a sphere whose radius is about 0.4 of its atom's shortest bond.", "A label such as Ni1 counts that element's sites, in the structure's order."], "caution": "Some of these results are doubtful; see the notes after them.", "values": {"magnetic_order": "ferromagnetic", "kind_of_order_is_decided_in_this_method": false, "net_moment_μB_per_formula_unit": 0.31, "magnetisation_T": 0.038, "site_moments_μB": {"Ni1": 0.06, "Ni2": 0.1, "Ni3": 0.05}, "spin_polarisation_at_fermi_level_percent": -42, "list_of_orders": [{"order": "parallel spins", "energy_meV_per_magnetic_atom": -0.3}, {"order": "no moments", "energy_meV_per_magnetic_atom": 0}]}, "structure": {"cell": {"a": 3.625, "c": 7.216}, "sites": [["Ni", "1a", 0, 0, 0], ["Ni", "1b", 0, 0, 0.5], ["Ni", "4i", 0, 0.5, 0.2662], ["In", "1c", 0.5, 0.5, 0], ["As", "1d", 0.5, 0.5, 0.5]], "relaxed_in": "r²SCAN", "starting_structure": "a calculated one from the Alexandria database"}, "ground_state": {"method": "r²SCAN", "program": "dft", "energy_above_hull_meV_per_atom": 46}, "notes_on_the_results": {"notes": ["By their coarse meshes of k-points, the list's energies can be several meV off.", "The polarisation is averaged over about 0.1 eV, and is negative since it favours the minority spin.", "The magnetic order is undecided, since the lowest states are too close to rank with confidence. One of them has no moments, and the values are for another. DFT often gives a metal weak moments that the real one lacks, so this one's may not be real.", "This is the lowest state found from eight collinear starts. The list's distances and energies, per Ni, are from rougher runs with fewer k-points, on the structure relaxed from parallel spins. With the full k-points, and relaxed only where that promised a gain, the best other state lies 0.3 meV per Ni higher."]}}